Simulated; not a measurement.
{"formula": "Ba2AuZn", "space_group": "P4/mmm", "property": "relaxed structure and formation energy", "method": {"name": "r²SCAN", "program": "dft", "known_error": "On alloys and other crystals with few anions or none in our tests, it missed measured formation enthalpies by 0.05 eV per atom and volumes by 1.5% on average. Its competing phases and elements may have used any of our builds. Put on one zero, their energies agreed within 0.13 meV per atom in nine of ten, but about one magnetic run in fifty ended in another state."}, "notes": ["A learned potential took the relaxation's first steps, and DFT finished it. No distortion of lower symmetry was looked for, except any that an order of spins or orbitals brings, so the crystal may be unstable against one.", "The values with spin–orbit coupling rest on a further run, with no atom moved. All the others leave it out.", "The hull is built from a list of measured and predicted phases of these elements, in the same method. Most of those were relaxed by a learned potential and then loosely by DFT, which in a few left the potential's cell as it was.", "In our tests the cohesive energies of 22 transition metals missed by 0.4 eV per atom on average, and a compound carries its elements' errors in proportion.", "The states at the Fermi level are averaged over about 0.1 eV.", "The formation energy is relative to bcc Ba, fcc Au and hcp Zn."], "caution": "Some of these results are doubtful; see the notes after them.", "values": {"formation_energy_eV_per_atom": -0.446, "energy_above_hull_meV_per_atom": 50, "cohesive_energy_eV_per_atom": 2.69, "band_gap_eV": 0.0, "states_at_fermi_level_per_eV_per_atom": 1.1, "unenhanced_sommerfeld_coefficient_mJ_per_K2_per_mol_of_atoms": 2.59, "density_g_per_cm3": 6.8, "volume_Å3_per_atom": 32.8, "magnetic_order": "none", "formation_energy_with_spin_orbit_eV_per_atom": -0.442, "band_gap_with_spin_orbit_eV": 0.0, "states_at_fermi_level_with_spin_orbit_per_eV_per_atom": 1.03, "dimensions_of_bonding": 3, "is_polar": false, "nearest_neighbours_Å": {"Ba–Au": 3.46, "Ba–Zn": 3.52}, "neighbours": {"Ba": "4 Au at 3.46 Å, 4 Zn at 3.52 Å and 6 Ba (1 at 3.93, 4 at 4.04 and 1 at 4.13 Å)", "Au": "8 Ba at 3.46 Å [cube]", "Zn": "8 Ba at 3.52 Å"}, "lowest_mixture_of_other_formulas": [{"formula": "Ba3Au2", "space_group": "R-3", "share_of_atoms": 0.625, "formation_energy_eV_per_atom": -0.657, "structure_is_from": "the Materials Project"}, {"formula": "Ba2Zn3", "space_group": "Immm", "share_of_atoms": 0.268, "formation_energy_eV_per_atom": -0.215, "structure_is_from": "Alexandria"}, {"formula": "BaZn5", "space_group": "Cmcm", "share_of_atoms": 0.107, "formation_energy_eV_per_atom": -0.26, "structure_is_from": "the Materials Project"}], "energy_above_that_mixture_meV_per_atom": 50}, "structure": {"cell": {"a": 4.035, "c": 8.056}, "sites": [["Ba", "2g", 0, 0, 0.2439], ["Au", "1c", 0.5, 0.5, 0], ["Zn", "1d", 0.5, 0.5, 0.5]], "relaxed_in": "r²SCAN", "before_relaxation": {"source": "a calculated one from the Alexandria database", "space_group": "P4/mmm", "cell": {"a": 4.071, "c": 8.168}, "sites": [["Ba", "2g", 0, 0, 0.2432], ["Au", "1c", 0.5, 0.5, 0], ["Zn", "1d", 0.5, 0.5, 0.5]]}}, "notes_on_the_results": {"notes": ["Another structure of this formula, one from Alexandria in space group R3m, lies 44 meV per atom below the crystal. That structure has a formation energy of −0.490 eV per atom and 40.4 Å³ per atom, and is listed with 4 atoms in its primitive cell. On its own mesh of k-points, that structure's gap is zero in r²SCAN.", "No lower state came from starting with parallel or opposed spins."]}, "run_times": {"relaxation_and_ground_state": ["The learned potential PET-MAD, first guess at the structure, which DFT may not use (4 atoms): 9 s on 4 vCPUs (AMD EPYC).", "r²SCAN single point, 11 runs: from 11 s (4 atoms, 294 k-points, light settings) to 64 s (8 atoms, 144 k-points, spin-polarised, light settings) on 4 vCPUs (Intel Xeon), summing to 4.5 min.", "r²SCAN relaxation (4 atoms, 294 k-points, 5 steps): 22 s on 4 vCPUs (Intel Xeon).", "r²SCAN relaxation (4 atoms, 1,620 k-points, 4 steps): 17 s on 16 vCPUs (Intel Xeon).", "r²SCAN single point with band energies (4 atoms, 384 k-points, bands at 160 k-points): 21 s on 4 vCPUs (Intel Xeon).", "r²SCAN single point with density of states (4 atoms, 1,000 k-points): 39 s on 4 vCPUs (Intel Xeon).", "r²SCAN+SOC single point with density of states (4 atoms, 1,000 k-points): 8 s on 16 vCPUs (AMD EPYC).", "Together these used 31 vCPU-minutes."]}}